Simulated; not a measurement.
{"film": "amorphous Ga–Zn oxide (Ga:Zn = 1:1)", "defect": "one added H", "series": "Added H atoms in amorphous Ga–Zn oxide (Ga:Zn = 1:1), from site to site", "method": "Plane-wave PAW DFT in our DFT code, at the one k-point (¼, ¼, ¼) and at the film's own fixed lattice. r²SCAN found the structures, with the middle of a smooth cutoff at 330 eV in the searches and then at 540 eV. HSE06, DD-PBE0 and HISS are single points at those structures, at 510 eV. DD-PBE0 has 1/ε∞ = 0.306 of exact exchange, by the film's calculated ε∞, and HISS is a double range-separated hybrid. An even number of electrons was relaxed without spin, and then tested for a lower magnetic state in r²SCAN, but in the hybrids only at saddles with a narrow gap. \"HSE06, relaxed\" is no single point, but has each structure converged again in HSE06. At each charge DFT relaxed starting structures about the site, and for a full shell that stayed there a learned potential proposed more. The lowest form at the site was taken, which needn't be the lowest in the cell. Where hops were searched, it then settled, step by step, into any lower minimum that it reaches with its electrons kept, either over less than 0.2 eV or, if that minimum is no hop away, by a way no higher than its lowest hop. Values are for the settled form unless they say otherwise. H was searched throughout one sphere, of radius 3.5 Å about an O, so its forms lie at different places. At +1 it's a hydroxyl. At −1 it was searched as H⁻ on metal, and separately as a hydroxyl beside two electrons that metals trap within 4.2 Å of the H, and a level takes the lower of those in each method unless it says otherwise. That second search mostly began by drawing two metals together as the O between them made way. It had no learned potential, hops or settling, so how fast its form arises is unknown, and charge 0 wasn't started from it. A formation energy has the Fermi level at the conduction edge, counts O from ½O₂ and H from ½H₂ at rest, and has Kumagai and Oba's correction for a charge's images. A level (q/q′) is the Fermi level at which those charges tie. Levels are counted from the same method's conduction edge in the perfect cell, with its atoms at rest, so a negative one is in the gap and a positive one in the band. That edge is at Γ, from a 2×2×2 mesh. Electrons that spread over more than a quarter of the atoms are the band's, and give no value. Atoms' shares and charges, lengths and harmonic wavenumbers are r²SCAN's. A free energy adds the ideal gas and three modes for each atom that comes or goes, and no other change in the film's vibrations or edges. To see whether the glass itself had relaxed, each full shell's form was undone, with any missing O put back in the best of up to 25 holes. A form one hop away wasn't, and may include such a gain. It's the end of one of the lowest few hops, and others may end lower. In, Ga and Zn count as bonded to O within 2.65, 2.35 and 2.5 Å, and to H within 2.45, 2.2 and 2.25. A bond to O is broken or made if it passes that by 0.15 Å on both sides. Coordinates are in Å from the O, the vacant site, the H or the middle of two H.", "film's_making": "The film is modelled by 8 cubic, periodic and stoichiometric cells of 162 atoms, with no surface and no hydrogen of their own. A learned potential cooled each from a melt, at 10 K/ps from 1,900 to 700 K, at no pressure. r²SCAN relaxed the cells to zero pressure, though a cube keeps a shear stress of about 1 GPa, and aged them: it put a vacancy (neutral, and +2) or a proton at each O, or a hydride beside each metal atom, relaxed, undid that and relaxed again, and kept any form that was over 0.04 eV lower with no O–O or metal–metal bond. A wider search can still find lower ones. A sputtered or ALD film isn't made so, and its structure may differ.", "known_errors": "At 34 sites r²SCAN's search was repeated with twice the effort and another seed. Of their 60 forms, 49 kept their energy within 0.05 eV. Seven came out lower, by up to 0.4 eV (about 30% of r²SCAN's gap), and four higher, by up to 0.75. Forms in five compositions were relaxed again in cells eight times as large, in r²SCAN at the lower cutoff and with no new search. Some bare vacancies then gave their electrons to the band, and fell by 0.4 to 1.5 eV (30% of r²SCAN's gap or more), so the small cell can hold forms that a film wouldn't. They were all three neutral ones whose filled level lay within 0.3 eV of the conduction edge, three of 13 from there to 0.7, and seven of nine at +1 within 0.6, but none of 13 deeper forms. With electrons kept at the defect, 39 levels moved by 0.05 eV (root mean square; 4% of that gap), and 81 formation energies by 0.06, but 20 others, in which more than five atoms move over 0.5 Å, by 0.18 (15%). At the same structures, 16 r²SCAN levels differed in VASP by 0.04 eV, and 40 formation energies by 0.07 (root mean squares; 3 and 5% of the gap). From each method's conduction edge, 29 levels lay on average 0.57 eV higher in r²SCAN than in the RPA with G₀W₀'s edge, and 0.40 higher in HSE06 (19 and 14% of G₀W₀'s gap). DD-PBE0's and HISS's differed from the RPA's by 2 and 5% of it (root mean squares), though their gaps are 17% wider. Those tests were made before the hydroxyl was searched at −1. With about twice the starts its energy stayed within 0.05 eV at 17 of 24 sites, fell at six, by up to 0.3 eV (about 25% of r²SCAN's gap), and rose at one, by 0.4. A site then also starts from the whole cell's other minima, which lowered about one in eight, by a median of 0.3 eV and up to 1.2. Others may be missed by as much. In cells eight times as large, 20 forms with two electrons trapped beside one H were relaxed again too. Five of the nine whose filled level lay over r²SCAN's conduction edge or within 0.3 eV of it gave them to the band, but none of 11 deeper ones. With their electrons kept, their levels moved by 0.05 eV (root mean square; 3% of r²SCAN's gap). With the hydroxyl, 13 r²SCAN levels differed in VASP by 0.02 eV (2% of the gap), and 11 lay on average 0.57 eV over the RPA's, HSE06's 0.36 over, DD-PBE0's 0.04 under and HISS's 0.06 over (19, 12, 1 and 2% of G₀W₀'s gap). The correction for images puts its whole charge at the H, which by a model of two point charges lowers its level by about 0.02 eV.", "lab_check": "We found no measured thermodynamic level or formation energy of this defect in an amorphous film, so those and their trends with composition are unchecked. r²SCAN and HSE06 make H a shallow donor in crystalline ZnO, In₂O₃ and β-Ga₂O₃, as H or muonium is observed to be, while DD-PBE0 and HISS put its (+1/−1) level 0.3 eV under β-Ga₂O₃'s conduction edge. In dense amorphous InGaZnO₄ each method makes the lowest H⁺ stabler than the lowest H⁻ up to the conduction edge, in all eight cells, and in HSE06 no neutral atom was stable at any of 58 sites, as measured carriers and muons imply. A hydroxyl beside two trapped electrons, which was searched after that check, is stabler than the cell's lowest H⁺ at the edge in one of them in DD-PBE0 and HISS, and in none in r²SCAN or HSE06. With no bar set, H⁻'s filled level there (at the 50 or so sites where it stood out from the valence band) was on average 27% shallower in HSE06 than a measured state that grows with H but may be OH's, and 3 to 6% deeper in HISS and DD-PBE0. Five of hydrogen's harmonic wavenumbers in crystalline ZnO and In₂O₃ were 5.3% from measured ones in r²SCAN (root mean square, with the stretches' anharmonicity taken out), which just misses our bar of 5%. HSE06's gap of amorphous InGaZnO₄ is 21% under measured ones, and DD-PBE0's and HISS's are 8 to 9% over.", "cell": {"atoms": "Ga36 Zn36 O90", "side_Å": 12.64, "film's_density_g/cm³": 5.17}, "site": "cell 4, site 72, an O that was chosen at random, apart from its cell's others", "cell's_gap_eV": {"r²SCAN": 1.6, "HSE06": 2.83, "DD-PBE0": 4.1, "HISS": 3.76, "HSE06, relaxed": 2.86}, "calculated_static_permittivity_in_the_correction": 10.8, "charges": [{"charge": "+1", "starting_structures": "53, of which 31 went to another place or bonding", "hydrogen_is": "a hydroxyl", "hydrogen": [{"nearest_O_Å": 0.984, "next_O_Å": 1.83, "between_those_O_Å": 2.76, "nearest_O's_metals": "Ga at 1.85 Å (4 O), Zn at 1.97 Å (4 O)", "Bader_charge_e": 0.63}], "from_the_chosen_site_Å": 4.6, "film's_change": {"furthest_move": "Ga by 1.09 Å", "move_over_0.5_Å": "1 Ga and 2 Zn", "bonds_broken": "2 Ga–O and 1 Zn–O", "bonds_made": "1 Ga–O and 1 Zn–O"}, "atoms_within_3.5_Å_xyz": "H 0.00 0.00 0.00; O 0.41 0.38 -0.81; O -0.10 -0.46 1.77; Ga 1.49 -1.30 1.44; Zn -0.64 1.91 -1.49; Ga 1.24 -0.57 -2.16; O -1.73 2.12 0.13; O 2.77 -0.01 1.02; Zn 2.04 1.79 1.42; Zn -0.69 1.14 2.80; O 1.23 -2.84 0.49; O 0.46 -2.22 -2.22; O 0.87 3.16 0.68", "H's_wavenumbers_cm⁻¹": [3331, 1093, 733], "formation_energy_eV": {"r²SCAN": -0.41, "HSE06": -0.18, "DD-PBE0": 0.35, "HISS": 0.2, "HSE06, relaxed": -0.15}, "of_which_the_images'_correction_in_r²SCAN_eV": 0.13, "a_lower_form_one_hop_away": {"hop": "the proton moves to another O", "barrier_in_r²SCAN_eV": 1.06, "formation_energy_eV": {"r²SCAN": -0.47, "HSE06": -0.19, "DD-PBE0": 0.35, "HISS": 0.21, "HSE06, relaxed": -0.18}}}, {"charge": "0", "searched_without": "any start from the hydroxyl beside trapped electrons, which with one electron may be a form too, and the lowest", "starting_structures": "2, of which 1 trapped their charge elsewhere in the film and 1 gave electrons to the conduction band", "no_form": "r²SCAN found none here, and the hybrids weren't tried."}, {"charge": "−1", "searched_as": "H⁻ on metal", "starting_structures": "45, of which 6 went to another place or bonding and 1 gave electrons to the conduction band", "hydrogen_is": "H on metal", "hydrogen": [{"nearest_O_Å": 2.524, "its_metals": "Zn at 1.55 Å (3 O), Zn at 2.20 Å (4 O)", "Bader_charge_e": -0.4}], "from_the_chosen_site_Å": 2.52, "film's_change": {"furthest_move": "Zn by 1.65 Å", "move_over_0.5_Å": "3 Zn and 1 O", "bonds_broken": "1 Ga–O and 7 Zn–O", "bonds_made": "3 Zn–O"}, "atoms_within_3.5_Å_xyz": "H 0.00 0.00 0.00; Zn -0.04 1.49 -0.44; Zn -1.34 -1.30 1.17; Zn 1.71 -1.32 1.10; O 1.05 -1.62 -1.62; O 0.21 -1.05 2.30; O -1.76 0.94 1.63; Zn -0.85 -1.67 -2.06; O -1.98 -1.95 -0.46; O 1.19 1.32 -2.19; Ga -0.25 0.64 2.75; O 2.66 0.39 0.99; O -1.75 2.41 -0.77; O -1.60 0.12 -2.68; O 1.27 2.97 -0.01; Ga 2.15 2.06 1.40; O 1.04 -3.18 0.62; Ga 2.06 -0.45 -2.79", "H's_wavenumbers_cm⁻¹": [1786, 783, 516], "highest_filled_Kohn–Sham_level_with_over_8%_on_H,_where_near_or_over_the_valence_edge_eV": {"r²SCAN": -1.52, "HSE06": -2.55, "DD-PBE0": -3.77, "HISS": -3.39, "HSE06, relaxed": -2.57}, "formation_energy_eV": {"r²SCAN": 0.76, "HSE06": 0.61, "DD-PBE0": 0.11, "HISS": 0.32, "HSE06, relaxed": 0.59}, "of_which_the_images'_correction_in_r²SCAN_eV": 0.1, "a_lower_form_one_hop_away": {"hop": "H moves among the metals", "barrier_in_r²SCAN_eV": 0.7, "formation_energy_eV": {"r²SCAN": 0.58, "HSE06": 0.39, "DD-PBE0": -0.17, "HISS": -0.14, "HSE06, relaxed": 0.36}}, "to_add_for_a_free_energy_eV": {"for its H, against 0.05 bar of H₂": {"100 °C": 0.3}}}, {"charge": "−1", "searched_as": "a hydroxyl beside two trapped electrons", "starting_structures": "82, of which 8 gave electrons to the conduction band, 10 went to another place or bonding and 6 trapped their charge elsewhere in the film", "hydrogen_is": "a hydroxyl", "hydrogen": [{"nearest_O_Å": 0.983, "next_O_Å": 1.71, "between_those_O_Å": 2.61, "nearest_O's_metals": "Ga at 1.86 Å (5 O), Zn at 1.94 Å (4 O)", "Bader_charge_e": 0.62}], "trapped_electrons": {"of_the_highest_filled_level": "Ga with 3 O has 18% (and gains 0.72 e), Zn with 2 O has 18% (and gains 0.49 e)", "closest_of_those_metals": "Ga–Zn at 2.41 Å, against 3.16 in the perfect film"}, "from_the_chosen_site_Å": 3.05, "film's_change": {"furthest_move": "O by 1.75 Å", "move_over_0.5_Å": "2 O, 2 Zn and 2 Ga", "bonds_broken": "2 Ga–O and 5 Zn–O", "bonds_made": "1 Ga–O and 3 Zn–O"}, "atoms_within_3.5_Å_xyz": "H 0.00 0.00 0.00; O 0.29 0.93 0.10; O 0.29 -1.68 0.13; Zn 1.82 1.22 -1.06; Ga -0.99 2.24 0.44; Ga 1.43 -1.30 1.68; Zn -1.31 -2.21 -0.90; O -2.48 1.15 0.58; O 2.31 -0.67 -1.68; Ga 1.77 -2.28 -0.85; Ga -2.99 -0.48 1.04; O -0.15 -1.51 2.84; O -0.23 -1.64 -2.76; O -2.66 -1.01 -1.74; O -2.41 -2.25 0.82; O 0.99 1.78 -2.77", "H's_wavenumbers_cm⁻¹": [3318, 1076, 795], "trapped_electrons'_Kohn–Sham_level_eV": {"r²SCAN": -1.14, "HSE06": -1.96, "DD-PBE0": -3.1, "HISS": -2.63, "HSE06, relaxed": -1.95}, "formation_energy_eV": {"r²SCAN": 0.8, "HSE06": 0.6, "DD-PBE0": 0.15, "HISS": 0.42, "HSE06, relaxed": 0.58}, "of_which_the_images'_correction_in_r²SCAN_eV": 0.07, "relaxed_at_+1,_in_r²SCAN_at_the_lower_cutoff": {"over_the_form_given_at_+1_eV": 0.56, "film's_furthest_atom_from_its_first_place_Å": 0.78}}], "level_(+1/−1)_from_the_conduction_edge_eV": {"r²SCAN": 0.58, "HSE06": 0.39, "DD-PBE0": -0.12, "HISS": 0.06, "HSE06, relaxed": 0.37}, "that_level_with_each_form_at_−1_eV": {"searched as H⁻ on metal": {"r²SCAN": 0.58, "HSE06": 0.39, "DD-PBE0": -0.12, "HISS": 0.06, "HSE06, relaxed": 0.37}, "searched as a hydroxyl beside two trapped electrons": {"r²SCAN": 0.6, "HSE06": 0.39, "DD-PBE0": -0.1, "HISS": 0.11, "HSE06, relaxed": 0.37}}, "that_level_with_the_lower_forms_one_hop_away_eV": {"r²SCAN": 0.52, "HSE06": 0.29, "DD-PBE0": -0.26, "HISS": -0.18, "HSE06, relaxed": 0.27}, "stable_charge_at_the_conduction_edge,_before_any_hop": {"r²SCAN": "+1", "HSE06": "+1", "DD-PBE0": "−1", "HISS": "+1", "HSE06, relaxed": "+1"}, "those_methods_agree_on_it": false, "notes": ["At charge +1, it settled outside the places or the bonding that were searched, and the values are for where it went.", "At charge +1, the film doesn't go back once the defect is undone, but in r²SCAN stays 0.11 eV over where it began.", "In the first form at −1, the film doesn't go back once the defect is undone, but in r²SCAN stays 0.21 eV over where it began.", "In HISS, the other charge is the stable one after that hop.", "In the second form at −1, the film doesn't go back once the defect is undone, but in r²SCAN stays 0.76 eV over where it began."], "note_on_the_runs": "A run of rough relaxations has up to four, with the time of all and the steps of the longest.", "run_times": ["rough r²SCAN relaxations of a search, in our DFT code, 54 runs (162 to 163 atoms): 124 to 2,940 s each on 4 vCPUs (AMD EPYC, Intel Xeon).", "relaxations with a learned potential, and not DFT, 2 runs (163 atoms): 5 to 6 s each on one shared H100.", "r²SCAN relaxation and single point, in our DFT code, 6 runs (162 to 163 atoms): 141 to 455 s each on 8 vCPUs (AMD EPYC, Intel Xeon).", "single points in HSE06, DD-PBE0, HISS, with the search for lower states, in our DFT code, 3 runs (163 atoms): 39 to 70 s each on one H100.", "HSE06 relaxation and single point, in our DFT code, 3 runs (163 atoms): 21 to 30 s each on one H100.", "r²SCAN force constants by finite differences, in our DFT code, 3 runs (163 atoms): 186 to 340 s each on 8 vCPUs (AMD EPYC).", "the molecule H₂ in each method, in our DFT code (2 atoms): 50 s on one H200.", "rough r²SCAN relaxations of a search, in our DFT code (162 atoms): 8 s on one H200.", "r²SCAN relaxation and single point, in our DFT code (162 atoms): 13 s on one H200.", "single points in HSE06, DD-PBE0, HISS, with the search for lower states, in our DFT code (162 atoms): 40 s on one H200.", "HSE06 relaxation and single point, in our DFT code (162 atoms): 18 s on one H200.", "single points in r²SCAN, HSE06, DD-PBE0, HISS, with the search for lower states, in our DFT code (162 atoms): 104 s on one H200.", "single points in HSE06, with the search for lower states, in our DFT code (162 atoms): 31 s on one H200."]}